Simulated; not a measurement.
{"formula": "Ca2Ir3PdGa4", "space_group": "P-4m2", "property": "electric field gradients and quadrupole couplings", "method": {"name": "r²SCAN", "program": "our DFT code", "known_error": "These runs use's own PAW data, which differ from the ground state's."}, "notes": ["The gradients are for atoms at rest. Vzz is the tensor's principal value of largest size. A coupling is the size of eQVzz/h, for the isotope's tabulated quadrupole moment Q (Stone, IAEA, INDC(NDS)-0833, 2021). A site's number counts its element's sites in the structure's order.", "Spin–orbit coupling is left out, which can move the gradients at and beside Ir. In our tests it moved some heavy elements' by next to nothing, and Bi's in Bi₂Se₃ by over half."], "caution": "Some of these results are doubtful; see the notes after them.", "values": {"sites": {"Ca": {"Vzz_1e21_V_per_m2": 0.96, "asymmetry": 0.75, "isotope": "43Ca", "quadrupole_coupling_size_MHz": 0.948, "highest_NQR_line_MHz": 0.191}, "Ir1": {"Vzz_1e21_V_per_m2": 16.8, "asymmetry": 0.0, "Vzz_axis": "along c", "isotope": "191Ir", "quadrupole_coupling_size_MHz": 331, "highest_NQR_line_MHz": 165}, "Ir2": {"Vzz_1e21_V_per_m2": -11.1, "asymmetry": 0.1, "Vzz_axis": "along c (towards a neighbouring Ga)", "isotope": "191Ir", "quadrupole_coupling_size_MHz": 220, "highest_NQR_line_MHz": 110}, "Pd": {"Vzz_1e21_V_per_m2": 10.3, "asymmetry": 0.0, "isotope": "105Pd", "quadrupole_coupling_size_MHz": 164, "highest_NQR_line_MHz": 49.1}, "Ga1": {"Vzz_1e21_V_per_m2": -0.71, "asymmetry": 0.0, "isotope": "69Ga", "quadrupole_coupling_size_MHz": 2.94, "highest_NQR_line_MHz": 1.47}, "Ga2": {"Vzz_1e21_V_per_m2": -0.81, "asymmetry": 0.0, "isotope": "69Ga", "quadrupole_coupling_size_MHz": 3.34, "highest_NQR_line_MHz": 1.67}, "Ga3": {"Vzz_1e21_V_per_m2": 6.58, "asymmetry": 0.83, "isotope": "69Ga", "quadrupole_coupling_size_MHz": 27.2, "highest_NQR_line_MHz": 15.1}}}, "structure": {"cell": {"a": 4.209, "c": 10.284}, "sites": [["Ca", "2g", 0, 0.5, 0.2488], ["Ir", "1a", 0, 0, 0], ["Ir", "2g", 0, 0.5, 0.6318], ["Pd", "1b", 0.5, 0.5, 0], ["Ga", "1c", 0.5, 0.5, 0.5], ["Ga", "1d", 0, 0, 0.5], ["Ga", "2g", 0, 0.5, 0.8704]], "relaxed_in": "r²SCAN", "starting_structure": "a calculated one from the Alexandria database"}, "ground_state": {"method": "r²SCAN", "program": "our DFT code", "energy_above_hull_meV_per_atom": 0, "magnetic_order": "none"}, "notes_on_the_results": {"notes": ["By Löwdin's projections in our DFT code, Ir1's d orbitals hold 8.18 electrons, and dxy + dx²−y² − (dxz + dyz)/2 − dz² is −0.12, with z along the axis of Vzz; Ir2's d orbitals hold 8.25 electrons, and dxy + dx²−y² − (dxz + dyz)/2 − dz² is +0.06, with z along the axis of Vzz. These counts move charge from anions to cations, so they compare only between sites with like neighbours, and to about 0.03 electron. A positive imbalance makes Vzz more positive, but uneven p orbitals, which aren't counted, often outweigh it.", "The gradient at Pd is what is left of large parts that cancel. In our repeats of gradients over 0.3 × 10²¹ V/m² that passed our other checks, our DFT code's and VASP's sizes differed by over a quarter at 3 of 36 sites of Pd.", "The gradient at Ir1 and Ir2 is less sure than the known error says.", "At Ca, Pd, Ga1, Ga2 and Ga3, a coarser mesh of k-points may change the gradient by up to a quarter, or by 0.04 × 10²¹ V/m² where it is small.", "Where the asymmetry is near 1, Vzz's sign and axis say little."]}, "run_times": {"this_property": ["Our DFT code, r²SCAN single point with electric field gradients (10 atoms, 2,250 k-points): 2.6 min on 4 vCPUs (Intel Xeon).", "Our DFT code, r²SCAN single point with electric field gradients on a coarser k-mesh as a check (10 atoms, 1,024 k-points): 60 s on 4 vCPUs (Intel Xeon).", "Our DFT code, r²SCAN single point (10 atoms, 486 k-points): 31 s on 4 vCPUs (AMD EPYC).", "Together these used 16 vCPU-minutes."]}}